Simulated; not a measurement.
{"formula": "KNaRhCl6", "space_group": "P312", "property": "magnetic ground state among collinear orders", "method": {"name": "r²SCAN+rVV10", "program": "dft", "known_error": "On insulators without a U in our tests, it told rightly whether a magnet has a net moment or is an antiferromagnet in 124 of 135, missed measured ordered moments by 0.4 μB on average, and gave an order to 9 of 22 that really have none. Its competing phases and elements may have used any of our builds. Put on one zero, their energies agreed within 0.13 meV per atom in nine of ten, but about one magnetic run in fifty ended in another state."}, "notes": ["The moments are spins alone, and a site's is that within a sphere whose radius is about 0.4 of its atom's shortest bond. That holds only a third to three quarters of a 4d or 5d ion's spin.", "Without a U, the gap in r²SCAN+rVV10 of a compound with moments on an open d shell can be several times too narrow."], "caution": "Some of these results are doubtful; see the notes after them.", "values": {"magnetic_order": "antiferromagnetic", "kind_of_order_is_decided_in_this_method": true, "net_moment_μB_per_formula_unit": 0.0, "site_moments_μB": {"Rh": [0.57, -0.57], "Cl": [0.04, -0.04]}, "list_of_orders": [{"order": "the ground state's order (spins opposed in all of the Rh–Rh pairs at 6.27 Å and none at 6.73 Å)", "energy_meV_per_magnetic_atom": -4.2}, {"order": "spins opposed in all of the Rh–Rh pairs at 6.27 Å and 2/3 at 6.73 Å", "energy_meV_per_magnetic_atom": -3.9}, {"order": "parallel spins", "energy_meV_per_magnetic_atom": 0}, {"order": "spins opposed in none of the Rh–Rh pairs at 6.27 Å and 2/3 at 6.73 Å", "energy_meV_per_magnetic_atom": 4.8}]}, "structure": {"cell": {"a": 6.731, "c": 6.266}, "sites": [["K", "1a", 0, 0, 0], ["Na", "1d", "1/3", "2/3", 0.5], ["Rh", "1f", "2/3", "1/3", 0.5], ["Cl", "6l", 0.3897, 0.047, 0.7144]], "relaxed_in": "r²SCAN+rVV10", "starting_structure": "a calculated one from the Alexandria database"}, "ground_state": {"method": "r²SCAN+rVV10", "program": "dft", "energy_above_hull_meV_per_atom": 84}, "notes_on_the_results": {"notes": ["By their coarse meshes of k-points, the list's energies can be several meV off.", "Spins are opposed in all of the Rh–Rh pairs at 6.27 Å and in none at 6.73 Å. The spins form alternating (001) layers, 6.3 Å apart. With its spins parallel, the net moment is 1.00 μB per formula unit, which counts the spin outside the spheres too.", "This is the lowest state found from seven collinear starts. The list's distances and energies, per Rh, are from rougher runs with fewer k-points, on the structure relaxed from parallel spins. With the full k-points, and relaxed only where that promised a gain, this state lies 4.4 meV per Rh below parallel spins. Relaxing this order promised next to no gain, so its structure is the one to which the parallel start relaxed. The list leaves out the state without moments, which lies at +90.", "The Rh ions lie on a symmetry axis and, by a rough count from the net moment, may have their d level partly filled. Uniform strains that split it led to no clearly lower state, but no run started from a Jahn–Teller distortion that alternates from ion to ion. So r²SCAN+rVV10 could have missed a gap that needs such a distortion, or an order of the orbitals or charges.", "The ground state leaves out spin–orbit coupling, which is strong on Rh, and can change or remove the moments, and with them the order and any gap."]}}